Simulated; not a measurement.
{"formula": "Rb2TcOCl5", "space_group": "I4mm", "property": "refractive index and optical absorption", "method": {"name": "r²SCAN+rVV10 by independent particles, moved to HSE06's gap, without excitons, local fields, phonons or spin–orbit coupling", "program": "dft", "known_error": "In our tests on 54 crystals with direct gaps over 1.2 eV, it missed the refractive index measured below the gap by 3% on average, while Abbe numbers were about a quarter too high, and absorption near the edge was often only half the measured."}, "notes": ["The onsets share the error of HSE06's gap. In our tests on 25 oxides of early transition metals to which it gave 2 to 4 eV, HSE06 missed the measured gap, mostly an edge of absorption, by 0.4 eV on average, and was usually too wide.", "Coordinates of k are in the reciprocal axes of the conventional cell."], "caution": "Some of these results are doubtful; see the notes after them.", "structure": {"cell": {"a": 7.101, "c": 9.173}, "sites": [["Rb", "4b", 0, 0.5, 0], ["Tc", "2a", 0, 0, 0.227], ["O", "2a", 0, 0, 0.047], ["Cl", "2a", 0, 0, 0.4948], ["Cl", "8c", 0.237, 0.237, 0.2504]], "relaxed_in": "r²SCAN+rVV10", "starting_structure": "a calculated one from the Alexandria database"}, "values": {"refractive_index_at_long_wavelengths": 1.86, "electronic_permittivity": 3.46, "refractive_index_at_589_nm": 1.93, "refractive_index_at_589_nm_by_polarisation": {"across c": 1.9, "along c": 2.0}, "birefringence_at_long_wavelengths": 0.08, "birefringence_at_589_nm": 0.105, "abbe_number": null, "onset_of_direct_absorption_at_1_per_μm_eV": 2.5, "onset_above_band_gap_eV": 0.3, "onset_of_direct_absorption_at_10_per_μm_eV": 3.53, "direct_absorption_at_589_nm_per_μm": 0, "efficiency_of_an_ideal_solar_cell_0.5_μm_thick_by_direct_absorption_percent": 5.8}, "ground_state": {"method": "r²SCAN+rVV10", "program": "dft", "energy_above_hull_meV_per_atom": 72, "magnetic_order": "none"}, "notes_on_the_results": {"notes": ["Every transition is moved up by 1.43 eV, which makes the least direct gap 2.20 eV, as in HSE06. That is also its band gap.", "The transition across r²SCAN+rVV10's least direct gap, at the zone-boundary point k = (0.5, 0.5, 0), is forbidden or nearly so: its Kane energy 2|p|²/m is under 0.01 eV. No transition at that point up to 3.0 eV higher has a mean Kane energy of 1 eV.", "Direct absorption that is under 1 per μm, but can still matter in a thick piece, begins at the least direct gap of 2.20 eV.", "The polarisations' onsets lie close together: their spread, from where one reaches 1 per μm to where all do, is 0.07 eV.", "Up to 9 eV, the mean ε₂, smoothed by 0.1 eV, has 5 peaks, of which the lowest in energy and the most prominent are 2.0 at 3.7 eV, 2.6 at 5.0 eV, 3.8 at 7.5 eV and 4.7 at 8.2 eV.", "The mean index rises by 0.0479 from 656 to 486 nm, for an Abbe number of 19.5, which doesn't count, since the crystal absorbs at or near those wavelengths.", "Sunlight (AM1.5G) offers 10.6 mA/cm² above the band gap of 2.20 eV, of which a film 500 nm thick on a mirror, with no reflection at its front, absorbs 3.4. With only the radiative loss of a perfect absorber with that gap, a film's efficiency would be 5.8%. That is as uncertain as the absorption near the edge.", "The shift exceeds the gap that it corrects, so the strength of the absorption near the edge is uncertain.", "The remaining notes are on the crystal's structure and ground state.", "At its size, the gap in r²SCAN+rVV10 is typically 20 to 40% too narrow, by our tests, and can be under half the real one."]}, "run_times": {"this_property": ["HSE06 single point with band energies (9 atoms, 75 k-points, bands at 4 k-points): 30 s on 16 vCPUs (Intel Xeon).", "r²SCAN+rVV10 single point with independent-particle optics (9 atoms, 5×5×5 k-mesh, 85 bands, k·p interpolation between the k-points): 76 s on 4 vCPUs (Intel Xeon).", "r²SCAN+rVV10 single point with independent-particle optics (9 atoms, 5×5×5 k-mesh, 1 k-point for the optics, 20 empty bands): 61 s on 4 vCPUs (Intel Xeon).", "Together these used 17 vCPU-minutes."]}}